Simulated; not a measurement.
{"formula": "Ba4GaO", "space_group": "P2_1/m", "property": "magnetic moments under pressure", "method": {"name": "r²SCAN, from cells of slightly less and more volume with the shape and atoms relaxed, at 0 K", "program": "dft", "known_error": "In our tests of r²SCAN on three strongly magnetic metals, the net moment's fall with pressure was within 12% of the measured one in two of them, but three times too small in YFe₂, and in 29 crystals whose d ln m/d ln V was 1 or more, another meta-GGA found no magnetic order in half, and typically differed by a factor of two in the rest."}, "notes": ["The remaining notes are on the crystal's structure and ground state.", "r²SCAN can give a metal moments that are too large, or that the real one lacks, and can choose the wrong order."], "caution": "Some of these results are doubtful; see the notes after them.", "structure": {"cell": {"a": 5.832, "b": 10.842, "c": 7.731, "beta": 91.03}, "sites": [["Ba", "2e", 0.242, 0.25, 0.2911], ["Ba", "2e", 0.7561, 0.25, 0.6127], ["Ba", "4f", 0.2535, 0.0644, 0.814], ["Ga", "2e", 0.7414, 0.25, 0.0334], ["O", "2e", 0.2069, 0.25, 0.6144]], "relaxed_in": "r²SCAN", "starting_structure": "a calculated one from the Alexandria database"}, "values": {"log_moment_slope_with_log_volume": -0.18, "hydrostatic_bulk_modulus_GPa": 14.1}, "ground_state": {"method": "r²SCAN", "program": "dft", "energy_above_hull_meV_per_atom": 38, "magnetic_order": "ferromagnetic", "kind_of_order_is_decided_in_this_method": false}, "notes_on_the_results": {"notes": ["With 2% less and more volume (steps of 0.02 in ln V), and the shape and atoms relaxed, in the same magnetic order, the pressure changes by +0.30 and −0.26 GPa, which is a bulk modulus of 14.1 GPa. Each 1% of volume changes a by 0.72%, b by 0.25% and c by 0.03%, and the angles too.", "The integral of the spin density's size, which is 0.22 μB per atom, changes by +0.66% when squeezed and by −0.06% when stretched, so d ln m/d ln V is −0.18. The net moment changes by +0.004 and −0.004 μB per formula unit.", "Its elastic constants didn't settle whether the structure is mechanically stable, and these results are for it with its symmetry kept.", "The remaining notes are on the crystal's structure and ground state.", "The crystal's relaxation moved far from the starting structure.", "The magnetic order is undecided, since no order with opposed spins was tried."]}, "run_times": {"this_property": ["r²SCAN relaxation in a fixed cell, 9 runs (12 atoms, 216 k-points, spin-polarised): from 76 s (2 steps) to 2.9 min (5 steps) on 16 vCPUs (AMD EPYC), summing to 19 min."]}}